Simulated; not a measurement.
{"formula": "C7H6AuCl3N2", "space_group": "Cc", "property": "spin–orbit splittings at the band edges", "method": {"name": "r²SCAN with spin–orbit coupling", "program": "dft", "known_error": "In our tests on 11 semiconductors with no atom heavier than tellurium, r²SCAN's split-off energies were typically 5% under the measured ones (in Carrier and Wei, arXiv:cond-mat/0403409), while its gaps are usually too narrow, and its spin splittings have had only one test against measurement (Sakano et al., arXiv:1205.3005)."}, "notes": ["The bands, and so the gap, were made self-consistent with spin–orbit coupling, with no atom moved.", "Coordinates of k are in the reciprocal axes of the conventional cell."], "caution": "The crystal's structure or ground state is in some doubt; see the notes after the results.", "structure": {"cell": {"a": 8.335, "b": 20.826, "c": 6.397, "beta": 114.71}, "sites": [["Au", "4a", -0.0022, 0.1967, 0.0025], ["C", "4a", 0.0514, 0.4824, 0.9576], ["C", "4a", 0.0943, 0.0391, 0.7873], ["C", "4a", 0.1148, 0.1044, 0.7598], ["C", "4a", 0.2395, 0.0008, 0.3504], ["C", "4a", 0.2781, 0.1302, 0.7942], ["C", "4a", 0.4047, 0.0248, 0.8893], ["C", "4a", 0.4239, 0.0906, 0.8597], ["N", "4a", 0.1664, 0.4459, 0.0129], ["N", "4a", 0.4665, 0.3533, 0.204], ["H", "4a", 0.0517, 0.3898, 0.3889], ["H", "4a", 0.2249, 0.0519, 0.3699], ["H", "4a", 0.2916, 0.1812, 0.7732], ["H", "4a", 0.3492, 0.3785, 0.1412], ["H", "4a", 0.4628, 0.3193, 0.0856], ["H", "4a", 0.4665, 0.4802, 0.2592], ["Cl", "4a", 0.0651, 0.2464, 0.3477], ["Cl", "4a", 0.0839, 0.286, 0.8653], ["Cl", "4a", 0.3951, 0.3911, 0.6272]], "relaxed_in": "r²SCAN+rVV10", "starting_structure": "a measured one from the Crystallography Open Database"}, "values": {"r²SCAN_gap_without_the_coupling_eV": 1.92, "r²SCAN_gap_with_the_coupling_eV": 1.95, "valence_top_at": "zone-boundary point k = (0, 1, 0)", "conduction_bottom_at": "near k = (0.27, 0.02, −0.48)", "valence_spin_splitting_meV": 0, "valence_spin_splitting_coefficient_α_eV_Å": "under 0.05", "conduction_spin_splitting_meV": 2}, "ground_state": {"method": "r²SCAN+rVV10", "program": "dft", "energy_above_hull_meV_per_atom": 261, "magnetic_order": "none"}, "notes_on_the_results": {"notes": ["Without the coupling, neither edge is a threefold level that lies clear of the other bands, so no split-off energy is given.", "Spins at the valence edge: the band's two branches lie within 1 meV of each other. Near the zone-boundary point k = (0, 1, 0) they have no splitting that is linear in k, or one with a coefficient under 0.05 eV Å. The fit gives about 0.041, which is too small to be resolved here.", "Spins at the conduction edge: the band's two branches lie 2.4 meV apart. The edge is a valley away from the k-points at which time reversal makes them meet, so it has no linear coefficient.", "The remaining notes are on the crystal's structure and ground state.", "In our tests on crystals of molecules, so narrow a gap in r²SCAN+rVV10 was typically 25 to 40% narrower than HSE06's."]}, "run_times": {"this_property": ["r²SCAN single point (38 atoms, 20 k-points): 25 s on 4 vCPUs (Intel Xeon).", "r²SCAN single point (38 atoms, 81 k-points): 22 s on 16 vCPUs (Intel Xeon).", "r²SCAN single point with band energies, 3 runs (38 atoms, 20 k-points): from 16 s (bands at 17 k-points) to 49 s (bands at 69 k-points) on 16 vCPUs (Intel Xeon), summing to 94 s.", "r²SCAN+SOC single point with band energies (38 atoms, 20 k-points, with a search for the band edges over many further k-points): 2.7 min on 16 vCPUs (Intel Xeon).", "Together these used 76 vCPU-minutes."]}}